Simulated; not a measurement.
{"formula": "Li5CoCl8", "space_group": "Cmmm", "property": "band gap", "method": {"name": "HSE06, without phonons or spin–orbit coupling, but for the values that name the coupling", "program": "dft", "known_error": "In our tests on eight compounds of Cr, Fe, Co or Ni without moments, HSE06's gap was always wider than the measured one, by 0.5 to 2.3 eV, about as much as it lay above plain r²SCAN's."}, "notes": ["If this gap lies between the filled and the empty d levels of Co, HSE06 may overstate it, since in pyrite it sets such levels over 1 eV farther apart than GW does (Zhang and Jiang, 2021, Front. Chem. 9, 747972).", "HSE06's band edges were sought on its k-mesh, at points where the ground state's bands lie at or near their edges, and where its own levels pointed to a narrower gap. So a place that symmetry doesn't fix is usually taken from those bands, and is only rough.", "Coordinates of k are in the reciprocal axes of the conventional cell."], "structure": {"cell": {"a": 7.198, "b": 10.027, "c": 7.168}, "sites": [["Li", "2a", 0, 0, 0], ["Li", "8m", 0.25, 0.25, 0.2356], ["Co", "2d", 0, 0, 0.5], ["Cl", "4i", 0, 0.2535, 0], ["Cl", "4j", 0, 0.2263, 0.5], ["Cl", "8o", 0.2238, 0, 0.2762]], "relaxed_in": "r²SCAN+U (U = 2.3 eV on Co)", "starting_structure": "a calculated one, made by putting other elements into a structure from the Materials Project or the Crystallography Open Database and relaxing it with the learned potential PET-OMat"}, "values": {"band_gap_eV": 3.63, "gap_type": "indirect", "valence_top_at": "near k = (0, 0.56, 0.5)", "conduction_bottom_at": "zone-boundary point k = (0.5, 0.5, 0.5)", "least_direct_gap_eV": 3.78, "least_direct_gap_at": "near k = (0, 0.61, 0.5)", "band_gap_with_spin_orbit_eV": 3.62}, "ground_state": {"method": "r²SCAN+U", "program": "dft", "energy_above_hull_meV_per_atom": 29, "band_gap_eV": 2.57, "magnetic_order": "none"}, "notes_on_the_results": {"notes": ["The gap with spin–orbit coupling is HSE06's, less the 0.01 eV that the coupling takes from the gap in r²SCAN on this structure."]}, "run_times": {"this_property": ["HSE06 single point with band energies (14 atoms, 48 k-points, bands at 8 k-points): 23 s on 16 vCPUs (Intel Xeon).", "r²SCAN single point, 2 runs (14 atoms): 11 s (48 k-points) and 23 s (144 k-points) on 4 vCPUs (Intel Xeon).", "r²SCAN single point with band energies, 2 runs (14 atoms, 48 k-points): 12 s (bands at 31 k-points) and 23 s (bands at 54 k-points) on 4 vCPUs (Intel Xeon).", "r²SCAN+SOC single point with band energies (14 atoms, 48 k-points, with a search for the band edges over many further k-points): 15 s on 16 vCPUs (Intel Xeon).", "Together these used 15 vCPU-minutes.", "Of these, the runs added for a hybrid functional (methods run: HSE06) used 6.1 vCPU-minutes.", "Of these, the runs added for a study of the band edges with spin–orbit coupling (methods run: r²SCAN, r²SCAN+SOC) used 8.6 vCPU-minutes.", "A calculation may also rest on runs that weren't added for it."]}}